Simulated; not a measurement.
{"film": "amorphous In–W–Zn oxide (In:W:Zn = 3:1:2)", "defect": "one added H", "series": "Added H atoms in amorphous In–W–Zn oxide (In:W:Zn = 3:1:2), from site to site", "method": "Plane-wave PAW DFT in our DFT code, at the one k-point (¼, ¼, ¼) and at the film's own fixed lattice. r²SCAN found the structures, with the middle of a smooth cutoff at 330 eV in the searches and then at 540 eV. HSE06, DD-PBE0 and HISS are single points at those structures, at 510 eV. DD-PBE0 has 1/ε∞ = 0.254 of exact exchange, by the film's calculated ε∞, and HISS is a double range-separated hybrid. An even number of electrons was relaxed without spin, and then tested for a lower magnetic state in r²SCAN, but in the hybrids' single points only at saddles with a narrow gap, and where W has about a fifth or more of r²SCAN's highest filled level. \"HSE06, relaxed\" is no single point, but has each structure converged again in HSE06. At each charge DFT relaxed starting structures about the site, and for a full shell that stayed there a learned potential proposed more. The lowest form at the site was taken, which needn't be the lowest in the cell. Where hops were searched, it then settled, step by step, into any lower minimum that it reaches with its electrons kept, either over less than 0.2 eV or, if that minimum is no hop away, by a way no higher than its lowest hop. Values are for the settled form unless they say otherwise. No search was made for single electrons on one or two W ions, which r²SCAN may not hold. H was searched throughout one sphere, of radius 3.5 Å about an O, so its forms lie at different places. At +1 it's a hydroxyl. At −1 it was searched as H⁻ on metal, and separately as a hydroxyl beside two electrons that metals trap within 4.2 Å of the H, and a level takes the lower of those in each method unless it says otherwise. That second search mostly began by drawing two metals together as the O between them made way, or by making room for a lone pair on any Sn, Sb or Ge. It had no learned potential, hops or settling, so how fast its form arises is unknown, and charge 0 wasn't started from it. A hop moves an O or H by over 1.5 Å to another site, or changes what an H is bonded to. It keeps any trapped electrons at every minimum and saddle on its way, and in r²SCAN has a barrier back of at least 0.15 eV. Its barrier is r²SCAN's highest saddle over the start, with no zero-point energy or correction for images. Where it has several, those within 0.1 eV of that one were tested too, and some lower ones, as where its prefactor is large. Its rate adds the waiting time over any of them that lengthens the wait by a quarter or more in some method. An untested one may still be the slowest. A rate is along that one way, and counts no time in any minimum but the start. A hop's end may fall further. A single hop may be undone, so these aren't the activation energies of diffusion. Climbing-image nudged elastic bands (NEBs) ran towards the likeliest neighbouring minima. A saddle was sought at each hump, and any that converged was relaxed down both sides, until saddles, or NEBs with no hump, joined the two ends, or a few rounds had run. The lowest hops found are given, with each sort of end in turn. Rates are from harmonic transition-state theory with quantum modes and no thermal expansion, times Skodje and Truhlar's tunnelling factor for a parabolic barrier. A prefactor is one saddle's rate divided by exp(−barrier/kT), so it includes the zero-point energy, which the barrier leaves out. Every method's rate has r²SCAN's prefactor, in which any other mode within 15 cm⁻¹ of zero counts as 15. The modes are the whole cell's, at the lower cutoff. Structures and charges are r²SCAN's. A metal counts as bonded to O and to H within 2.65 and 2.45 Å for In, 2.55 and 2.25 Å for W and 2.5 and 2.25 Å for Zn. A bond to O is broken or made if it passes that by 0.15 Å on both sides. Coordinates are in Å from the O, the vacant site, the H or the middle of two H.", "film's_making": "The film is modelled by 6 cubic and periodic cells of 155 atoms, with no surface and no hydrogen of their own. They're fully oxidised (In at +3, W at +6, Zn at +2), so no cation dopes them, and they have no carriers. A learned potential cooled each from a melt, at 30 K/ps from 1,900 to 700 K, at no pressure. Its cations began mixed at random, and cells so small can't show whether they would separate. r²SCAN relaxed the cells to zero pressure, though a cube keeps a shear stress, mostly of 1 to 2 GPa, and aged them: it put a vacancy (neutral, and +2) or a proton at each O, or a hydride beside each metal atom, relaxed, undid that and relaxed again, and kept forms that were over 0.04 eV lower with no O–O or metal–metal bond. A wider search can still find lower ones. A sputtered or ALD film isn't made so, and its structure may differ.", "known_errors": "A random sample of defects was repeated, across some tens of amorphous oxides of In or Sn with various other cations. At the same structures, 55 r²SCAN barriers differed in VASP by 0.04 eV (root mean square; 5% of their mean). Against the RPA at the same structures, 227 barriers differed by 14% of their mean in r²SCAN, 8% in HSE06, 7% in DD-PBE0 and 18% in HISS (root mean squares). On average r²SCAN's were 7% lower, and HISS's 7% higher. The following tests are of the same methods in amorphous In–Ga–Zn oxides, and not in this film. At 34 sites r²SCAN's search was repeated with twice the effort and another seed. Of their 50 lowest barriers, 37 stayed within 0.05 eV. The rest moved by a median of 24%, and three several-fold, mostly as the defect began in another form. At the full cutoff and with opposite finite differences, 12 hops' r²SCAN prefactors moved by 0.08 of a decade (root mean square; 20%), but the harmonic approximation itself wasn't tested. Converged again in cells eight times as large, in r²SCAN at the lower cutoff, 61 barriers moved by 0.10 eV (root mean square; 12% of their mean), and most where the defect rearranges the film widely. Nine more had saddles whose filled level lay over r²SCAN's conduction edge or within 0.3 eV of it, and at least four of those ionised. Even with their electrons kept at the defect, the nine fell by 25% on average (17% in HSE06 at those structures), and two by over 75%. ", "lab_check": "Nothing that this method gives for defects in this film has been checked against measurements. Against six measured amorphous oxides with Sn or Mg, HSE06's gaps were on average 31% too narrow, and HISS's and DD-PBE0's 12 and 15% off (root mean squares). What follows is of the same method in oxides of In, Ga and Zn alone. We found no measurement of single hops in a film, or of H⁻'s, so only H⁺'s long-range diffusion was tested. For H⁺ in crystalline In₂O₃, HSE06's diffusivity at 450 °C was 6 times the measured one, within our bar of 30 times, but its activation energy was 44% (0.21 eV) too high, which misses our bar of 25%. In amorphous InGaZnO₄, HSE06's diffusivity (a geometric mean of eight cells) was off from four measured ones by a factor of 12 (from the logarithms' root mean square), within the bar of 30, being about 12 times too low at 100 °C and 19 times too high at 400. Its activation energy was 54% (0.44 eV) over the slope through those four, which misses the bar of 25%, and the other methods' were 46 to 68% over. The search was widened after the first comparison, in which HSE06 had a factor of 14 and 61%. The four are from one study, by way of a later paper's figure, of films rich in H whose ratio we took to be 1:1:1, and don't lie on one line: deuterium's slope up to 200 °C is 0.89 eV, and H's from 300 °C is 1.29. In crystalline ZnO, where we set no bar as measured slopes disagree, HSE06's diffusivity at 300 °C was about 85 times two measured ones, which traps may lower. Models of films' anneals and transistors' drift that were built on like calculations have missed their tests against measurements.", "cell": {"atoms": "In30 W10 Zn20 O95", "side_Å": 12.66, "film's_density_g/cm³": 6.67}, "site": "cell 4, site 132, an O that was chosen at random, apart from its cell's others", "charges": [{"charge": "+1", "start": {"hydrogen_is": "a hydroxyl", "hydrogen": [{"nearest_O_Å": 1.002, "next_O_Å": 1.64, "between_those_O_Å": 2.61, "nearest_O's_metals": "Zn at 2.15 Å (4 O), In at 2.19 Å (5 O), In at 2.19 Å (5 O)", "Bader_charge_e": 0.6}]}, "search": "32 relaxations at neighbouring places, 53 NEBs and 72 saddles", "hops": [{"hop": "the proton moves to another O", "saddles_on_the_way": 3, "at_the_highest": "H turns on its O", "H_moves_Å": [4.76], "film's_change": {"furthest_move": "O by 2.04 Å", "move_over_0.5_Å": "3 O and 2 In", "bonds_broken": "3 In–O", "bonds_made": "2 In–O"}, "saddle": {"its_unstable_mode_moves_most": "H", "hydrogen": [{"nearest_O_Å": 0.961, "next_O_Å": 2.26, "between_those_O_Å": 2.86, "nearest_O's_metals": "In at 2.12 Å (5 O), In at 2.13 Å (5 O)", "Bader_charge_e": 0.53}], "atoms_within_3.5_Å_of_the_moving_H_xyz": "H 0.00 0.00 0.00; O -0.67 -0.60 -0.35; Zn 1.30 1.63 0.77; O -0.61 2.09 0.62; In -0.49 -0.21 -2.44; O 1.50 -0.40 -2.01; In -0.90 -2.25 0.95; O 1.67 0.42 2.24; In -2.13 0.87 1.82; O -1.30 -0.99 2.53; O 1.15 -2.67 0.92; O -1.65 1.61 -2.10; O 2.31 2.00 -0.77; In 2.37 -2.08 -1.00; O -3.29 -0.17 0.39; Zn 2.28 -1.52 2.09", "imaginary_wavenumber_cm⁻¹": 402}, "end": {"hydrogen_is": "a hydroxyl", "hydrogen": [{"nearest_O_Å": 0.965, "next_O_Å": 2.3, "between_those_O_Å": 2.76, "nearest_O's_metals": "In at 2.10 Å (5 O), In at 2.16 Å (6 O)", "Bader_charge_e": 0.58}]}, "end_over_the_start_eV": {"r²SCAN": -0.43, "HSE06": -0.39, "DD-PBE0": -0.38, "HISS": -0.36, "HSE06, relaxed": -0.39}, "barrier_eV": {"r²SCAN": 0.74, "HSE06": 0.75, "DD-PBE0": 0.75, "HISS": 0.72, "HSE06, relaxed": 0.74}, "barrier's_range_across_methods": {"eV": 0.03, "percent_of_their_mean": 3}, "zero-point_change_eV": -0.03, "other_saddles_that_slow_it": [{"over_r²SCAN's_highest_eV": {"r²SCAN": -0.04, "HSE06": -0.03, "DD-PBE0": -0.03, "HISS": 0.04}, "imaginary_wavenumber_cm⁻¹": 687, "zero-point_change_eV": -0.11, "prefactor_THz": {"100 °C": 150.0, "250 °C": 69.0, "400 °C": 45.0}}, {"over_r²SCAN's_highest_eV": {"r²SCAN": -0.1, "HSE06": -0.1, "DD-PBE0": -0.1, "HISS": -0.08}, "imaginary_wavenumber_cm⁻¹": 52, "zero-point_change_eV": 0.0, "prefactor_THz": {"100 °C": 4.6, "250 °C": 5.0, "400 °C": 5.3}}], "rates": {"100 °C": {"prefactor_THz": 50.0, "log10_of_the_rate_per_second": {"r²SCAN": 3.6, "HSE06": 3.4, "DD-PBE0": 3.4, "HISS": 3.5, "HSE06, relaxed": 3.4}, "range_in_decades": 0.2, "H's_rate_over_D's": 1.3}, "250 °C": {"prefactor_THz": 52.0, "log10_of_the_rate_per_second": {"r²SCAN": 6.2, "HSE06": 6.1, "DD-PBE0": 6.1, "HISS": 6.1, "HSE06, relaxed": 6.1}, "range_in_decades": 0.2, "H's_rate_over_D's": 1.3}, "400 °C": {"prefactor_THz": 55.0, "log10_of_the_rate_per_second": {"r²SCAN": 7.7, "HSE06": 7.6, "DD-PBE0": 7.6, "HISS": 7.6, "HSE06, relaxed": 7.6}, "range_in_decades": 0.1, "H's_rate_over_D's": 1.2}}, "notes": ["Its rates, and H's over D's (in r²SCAN), count the other saddles given too, while the barrier and the prefactor beside them are those of r²SCAN's highest alone. A height over it is from single points at both saddles, as the search left them, with spin tested only at a narrow gap. Relaxed HSE06 takes HSE06's."]}, {"hop": "the proton moves to another O", "saddles_on_the_way": 2, "at_the_highest": "H turns on its O", "H_moves_Å": [3.03], "film's_change": {"furthest_move": "O by 0.51 Å", "move_over_0.5_Å": "1 O", "bonds_made": "1 In–O"}, "saddle": {"its_unstable_mode_moves_most": "H", "hydrogen": [{"nearest_O_Å": 0.973, "next_O_Å": 1.97, "between_those_O_Å": 2.85, "nearest_O's_metals": "In at 2.20 Å (6 O), In at 2.35 Å (6 O), In at 2.43 Å (6 O)", "Bader_charge_e": 0.57}], "atoms_within_3.5_Å_of_the_moving_H_xyz": "H 0.00 0.00 0.00; O -0.54 0.50 -0.64; O 1.47 -0.09 1.30; In 0.91 1.92 0.71; O -0.62 -2.12 0.46; In -1.43 -1.38 -1.35; In 2.15 -1.29 -0.28; O 2.43 0.47 -1.34; O 0.81 -2.06 -1.78; O -0.66 1.44 2.42; Zn 0.36 -0.78 2.81; In -0.69 2.41 -2.00; O -0.54 3.31 -0.01; O -1.61 -0.88 2.81", "imaginary_wavenumber_cm⁻¹": 140}, "end": {"hydrogen_is": "a hydroxyl", "hydrogen": [{"nearest_O_Å": 0.971, "next_O_Å": 2.08, "between_those_O_Å": 2.62, "nearest_O's_metals": "In at 2.26 Å (6 O), In at 2.28 Å (7 O), In at 2.31 Å (6 O)", "Bader_charge_e": 0.57}]}, "end_over_the_start_eV": {"r²SCAN": 0.34, "HSE06": 0.38, "DD-PBE0": 0.38, "HISS": 0.42, "HSE06, relaxed": 0.37}, "barrier_eV": {"r²SCAN": 0.96, "HSE06": 0.98, "DD-PBE0": 0.98, "HISS": 0.99, "HSE06, relaxed": 0.97}, "barrier's_range_across_methods": {"eV": 0.03, "percent_of_their_mean": 4}, "zero-point_change_eV": -0.03, "rates": {"100 °C": {"prefactor_THz": 20.0, "log10_of_the_rate_per_second": {"r²SCAN": 0.4, "HSE06": 0.1, "DD-PBE0": 0.1, "HISS": -0.1, "HSE06, relaxed": 0.2}, "range_in_decades": 0.5, "H's_rate_over_D's": 1.1}, "250 °C": {"prefactor_THz": 20.0, "log10_of_the_rate_per_second": {"r²SCAN": 4.1, "HSE06": 3.9, "DD-PBE0": 3.9, "HISS": 3.8, "HSE06, relaxed": 4.0}, "range_in_decades": 0.3, "H's_rate_over_D's": 1.1}, "400 °C": {"prefactor_THz": 21.0, "log10_of_the_rate_per_second": {"r²SCAN": 6.2, "HSE06": 6.0, "DD-PBE0": 6.0, "HISS": 5.9, "HSE06, relaxed": 6.1}, "range_in_decades": 0.3, "H's_rate_over_D's": 1.1}}}, {"hop": "the proton moves to another O", "saddles_on_the_way": 2, "H_moves_Å": [3.77], "film's_change": {"furthest_move": "In by 0.71 Å", "move_over_0.5_Å": "1 In and 3 O", "bonds_broken": "2 In–O", "bonds_made": "1 In–O"}, "saddle": {"its_unstable_mode_moves_most": "H", "hydrogen": [{"nearest_O_Å": 1.134, "next_O_Å": 1.31, "between_those_O_Å": 2.41, "nearest_O's_metals": "Zn at 2.01 Å (4 O), In at 2.28 Å (7 O), In at 2.41 Å (6 O), In at 2.50 Å (6 O)", "Bader_charge_e": 0.58}], "atoms_within_3.5_Å_of_the_moving_H_xyz": "H 0.00 0.00 0.00; O 0.36 -0.92 0.55; O -0.80 0.93 -0.46; In -1.89 -0.58 0.69; In 1.82 -0.60 -1.45; Zn 1.65 -0.04 1.82; Zn 0.29 2.51 0.15; O -0.02 -1.66 -1.93; O 0.97 1.87 1.94; O 0.92 0.95 -2.58; O 2.96 -0.32 0.40; In -1.10 1.28 -2.57; O -2.01 0.58 2.34; O -2.73 -1.43 -1.01; In 0.27 -2.57 2.31; O -1.65 -2.72 1.42", "imaginary_wavenumber_cm⁻¹": 485}, "end": {"hydrogen_is": "a hydroxyl", "hydrogen": [{"nearest_O_Å": 0.974, "next_O_Å": 1.75, "between_those_O_Å": 2.65, "nearest_O's_metals": "Zn at 2.07 Å (4 O), In at 2.15 Å (6 O), In at 2.22 Å (5 O)", "Bader_charge_e": 0.59}]}, "end_over_the_start_eV": {"r²SCAN": 0.46, "HSE06": 0.44, "DD-PBE0": 0.44, "HISS": 0.41, "HSE06, relaxed": 0.43}, "barrier_eV": {"r²SCAN": 0.98, "HSE06": 1.05, "DD-PBE0": 1.06, "HISS": 1.14, "HSE06, relaxed": 1.04}, "barrier's_range_across_methods": {"eV": 0.16, "percent_of_their_mean": 15}, "zero-point_change_eV": -0.13, "rates": {"100 °C": {"prefactor_THz": 860.0, "log10_of_the_rate_per_second": {"r²SCAN": 1.7, "HSE06": 0.8, "DD-PBE0": 0.7, "HISS": -0.4, "HSE06, relaxed": 0.9}, "range_in_decades": 2.1, "H's_rate_over_D's": 2.9}, "250 °C": {"prefactor_THz": 350.0, "log10_of_the_rate_per_second": {"r²SCAN": 5.1, "HSE06": 4.4, "DD-PBE0": 4.4, "HISS": 3.6, "HSE06, relaxed": 4.5}, "range_in_decades": 1.5, "H's_rate_over_D's": 2.2}, "400 °C": {"prefactor_THz": 220.0, "log10_of_the_rate_per_second": {"r²SCAN": 7.0, "HSE06": 6.5, "DD-PBE0": 6.4, "HISS": 5.8, "HSE06, relaxed": 6.5}, "range_in_decades": 1.2, "H's_rate_over_D's": 1.8}}}], "notes": ["It also shifts to and from a neighbouring place, over less than 0.2 eV and with too low a barrier back to count as a hop."]}, {"charge": "−1", "start": {"hydrogen_is": "H on metal", "hydrogen": [{"nearest_O_Å": 2.447, "its_metals": "In at 1.73 Å (5 O)", "Bader_charge_e": -0.35}]}, "search": "43 relaxations at neighbouring places, 23 NEBs and 27 saddles", "ionising": "It can give electrons to the conduction band, as it becomes a hydroxyl. In r²SCAN the lowest such way found has its top 1.69 eV over the start. That is only an upper bound, and has no rate, since the band lies well over its true edge at this k-point.", "hops": [{"hop": "H moves among the metals", "saddles_on_the_way": 4, "at_the_highest": "a rearrangement on the way", "H_moves_Å": [2.65], "film's_change": {"furthest_move": "O by 2.91 Å", "move_over_0.5_Å": "9 O and 5 Zn", "bonds_broken": "2 In–O and 4 Zn–O", "bonds_made": "3 In–O and 5 Zn–O"}, "saddle": {"its_unstable_mode_moves_most": "H", "hydrogen": [{"nearest_O_Å": 2.468, "its_metals": "In at 1.85 Å (6 O), In at 2.23 Å (5 O)", "Bader_charge_e": -0.43}], "atoms_within_3.5_Å_of_the_moving_H_xyz": "H 0.00 0.00 0.00; In -0.91 -1.27 0.99; In 1.32 -0.95 -1.53; O 0.81 -2.33 0.01; Zn -2.00 1.52 -0.30; O -0.74 -0.79 -2.31; O 2.02 1.53 -0.33; O 0.22 0.16 2.54; O -2.55 -0.32 -0.18; O -0.84 2.31 -1.69; O -1.06 2.68 1.07; In 0.72 3.09 -0.25; O -1.93 -2.69 -0.67; Zn 3.30 0.57 0.71; O 3.27 -0.66 -0.87; W -2.52 -1.29 -2.03", "imaginary_wavenumber_cm⁻¹": 67}, "end": {"hydrogen_is": "H on metal", "hydrogen": [{"nearest_O_Å": 2.394, "its_metals": "Zn at 1.71 Å (3 O), In at 1.79 Å (6 O)", "Bader_charge_e": -0.41}]}, "end_over_the_start_eV": {"r²SCAN": 0.78, "HSE06": 0.88, "DD-PBE0": 0.88, "HISS": 1.02, "HSE06, relaxed": 0.85}, "barrier_eV": {"r²SCAN": 1.24, "HSE06": 1.36, "DD-PBE0": 1.37, "HISS": 1.56, "HSE06, relaxed": 1.35}, "barrier's_range_across_methods": {"eV": 0.32, "percent_of_their_mean": 23}, "zero-point_change_eV": -0.06, "other_saddles_that_slow_it": [{"over_r²SCAN's_highest_eV": {"r²SCAN": -0.01, "HSE06": -0.08, "DD-PBE0": -0.08, "HISS": -0.13}, "imaginary_wavenumber_cm⁻¹": 83, "zero-point_change_eV": 0.0, "prefactor_THz": {"100 °C": 11.0, "250 °C": 12.0, "400 °C": 13.0}}, {"over_r²SCAN's_highest_eV": {"r²SCAN": -0.21, "HSE06": -0.18, "DD-PBE0": -0.18, "HISS": -0.24}, "imaginary_wavenumber_cm⁻¹": 64, "zero-point_change_eV": -0.06, "prefactor_THz": {"100 °C": 50.0, "250 °C": 36.0, "400 °C": 31.0}}], "rates": {"100 °C": {"prefactor_THz": 240.0, "log10_of_the_rate_per_second": {"r²SCAN": -3.6, "HSE06": -4.5, "DD-PBE0": -4.6, "HISS": -6.9, "HSE06, relaxed": -4.3}, "range_in_decades": 3.3, "H's_rate_over_D's": 0.9}, "250 °C": {"prefactor_THz": 190.0, "log10_of_the_rate_per_second": {"r²SCAN": 1.2, "HSE06": 0.6, "DD-PBE0": 0.5, "HISS": -1.1, "HSE06, relaxed": 0.7}, "range_in_decades": 2.3, "H's_rate_over_D's": 1.0}, "400 °C": {"prefactor_THz": 170.0, "log10_of_the_rate_per_second": {"r²SCAN": 3.9, "HSE06": 3.3, "DD-PBE0": 3.3, "HISS": 2.1, "HSE06, relaxed": 3.5}, "range_in_decades": 1.7, "H's_rate_over_D's": 1.0}}, "notes": ["Its rates, and H's over D's (in r²SCAN), count the other saddles given too, while the barrier and the prefactor beside them are those of r²SCAN's highest alone. A height over it is from single points at both saddles, as the search left them, with spin tested only at a narrow gap. Relaxed HSE06 takes HSE06's."]}, {"hop": "from H on metal to a hydroxyl", "saddles_on_the_way": 1, "H_moves_Å": [3.56], "film's_change": {"furthest_move": "Zn by 1.10 Å", "move_over_0.5_Å": "1 Zn", "bonds_broken": "1 Zn–O", "bonds_made": "1 Zn–O"}, "saddle": {"its_unstable_mode_moves_most": "H", "hydrogen": [{"nearest_O_Å": 1.403, "next_O_Å": 2.33, "between_those_O_Å": 2.96, "nearest_O's_metals": "Zn at 2.03 Å (4 O), Zn at 2.08 Å (4 O), Zn at 2.08 Å (6 O), Zn at 2.15 Å (4 O)", "its_metals": "In at 1.90 Å (4 O), Zn at 2.06 Å (4 O), Zn at 2.11 Å (4 O)", "Bader_charge_e": 0.07}], "atoms_within_3.5_Å_of_the_moving_H_xyz": "H 0.00 0.00 0.00; O 1.32 0.09 -0.46; In -1.83 0.49 0.18; Zn 0.05 -0.42 -2.02; Zn 1.29 -1.37 0.95; O 0.29 -0.07 2.31; O -0.57 1.43 -1.78; Zn 0.98 2.14 -0.98; O -0.40 2.36 1.43; O 0.70 -2.75 -0.32; W 0.82 1.60 2.56; O -1.32 -1.69 -2.29; Zn 2.78 -0.31 -1.89; O 2.38 1.66 1.79", "imaginary_wavenumber_cm⁻¹": 1174}, "end": {"hydrogen_is": "a hydroxyl", "hydrogen": [{"nearest_O_Å": 0.969, "next_O_Å": 1.91, "between_those_O_Å": 2.8, "nearest_O's_metals": "Zn at 2.05 Å (5 O), Zn at 2.08 Å (4 O), Zn at 2.09 Å (4 O)", "Bader_charge_e": 0.59}], "trapped_electrons": {"of_the_highest_filled_level": "In with 4 O has 34% (and gains 0.88 e)"}}, "end_over_the_start_eV": {"r²SCAN": -0.44, "HSE06": -0.47, "DD-PBE0": -0.45, "HISS": -0.32, "HSE06, relaxed": -0.49}, "barrier_eV": {"r²SCAN": 1.44, "HSE06": 1.47, "DD-PBE0": 1.49, "HISS": 1.67, "HSE06, relaxed": 1.46}, "barrier's_range_across_methods": {"eV": 0.24, "percent_of_their_mean": 16}, "zero-point_change_eV": -0.06, "rates": {"100 °C": {"prefactor_THz": 640.0, "log10_of_the_rate_per_second": {"r²SCAN": -4.6, "HSE06": -5.0, "DD-PBE0": -5.3, "HISS": -7.8, "HSE06, relaxed": -5.0}, "range_in_decades": 3.2, "H's_rate_over_D's": 3.0}, "250 °C": {"prefactor_THz": 280.0, "log10_of_the_rate_per_second": {"r²SCAN": 0.6, "HSE06": 0.3, "DD-PBE0": 0.1, "HISS": -1.7, "HSE06, relaxed": 0.3}, "range_in_decades": 2.3, "H's_rate_over_D's": 2.0}, "400 °C": {"prefactor_THz": 210.0, "log10_of_the_rate_per_second": {"r²SCAN": 3.5, "HSE06": 3.3, "DD-PBE0": 3.2, "HISS": 1.8, "HSE06, relaxed": 3.4}, "range_in_decades": 1.8, "H's_rate_over_D's": 1.7}}, "notes": ["At the end, in r²SCAN, the highest filled level lies over the conduction edge or within 0.3 eV of it, so in a larger cell the band may take its electrons."]}]}], "note_on_the_runs": "A run of rough relaxations has up to four, with the time of all and the steps of the longest.", "run_times": ["rough r²SCAN relaxations of a search, in our DFT code, 21 runs (156 atoms): 163 to 2,081 s each on 4 vCPUs (AMD EPYC, Intel Xeon).", "rough r²SCAN bands, with their saddles and descents, in our DFT code, 76 runs (156 atoms): 164 to 6,797 s each on 4 vCPUs (AMD EPYC, Intel Xeon).", "r²SCAN saddle search and single point, in our DFT code, 6 runs (156 atoms): 271 to 839 s each on 8 vCPUs (AMD EPYC, Intel Xeon).", "single points in HSE06, DD-PBE0, HISS, with the search for lower states, in our DFT code, 9 runs (156 atoms): 47 to 78 s each on one H100.", "HSE06 saddle search and single point, in our DFT code, 5 runs (156 atoms): 38 to 69 s each on one H100.", "r²SCAN relaxation and single point, in our DFT code, 5 runs (156 atoms): 254 to 428 s each on 8 vCPUs (AMD EPYC, Intel Xeon).", "single points in HSE06, DD-PBE0, HISS, with the search for lower states, in our DFT code (156 atoms): 740 s on 16 vCPUs (AMD EPYC).", "HSE06 relaxation and single point, in our DFT code (156 atoms): 1,736 s on 16 vCPUs (Intel Xeon).", "the whole cell's rough r²SCAN force constants, by finite differences, in our DFT code, 11 runs (156 atoms): 157 to 257 s each on one H100.", "HSE06 relaxation and single point, in our DFT code, 4 runs (156 atoms): 26 to 32 s each on one H100.", "single points in r²SCAN, HSE06, DD-PBE0, HISS, with the search for lower states, in our DFT code, 7 runs (156 atoms): 46 to 72 s each on one H100."]}